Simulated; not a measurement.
{"formula": "SrCO3", "space_group": "Pnma", "property": "relaxed structure and ground state", "method": {"name": "rVV10", "program": "VASP 6.6.1", "in_general": "The crystal is relaxed with density functional theory in VASP, a plane-wave PAW code, using rVV10, a nonlocal van der Waals functional, with spin. DFT starts from a learned potential's guess (PET-MAD or PET-OMat) where that lies near the starting structure, and from the starting structure too where the guess goes far. A few collinear magnetic orders are tried wherever a moment survives, and the relaxation keeps the starting symmetry unless such an order lowers it. All this is at 0 K, for perfectly ordered crystals, without zero-point energy, spin–orbit coupling or a Hubbard U. VASP gives the energies, forces and stresses, and our own optimiser moves the atoms and the cell, with the stress corrected for the finite cutoff."}, "values": {"volume_Å3_per_atom": 13.09, "density_g_per_cm3": 3.75, "formation_energy_eV_per_atom": -2.422, "band_gap_eV": 4.33, "least_direct_gap_eV": 4.34, "magnetic_order": "none"}, "structure": {"cell": {"a": 6.013, "b": 5.144, "c": 8.463}, "sites": [["Sr", "4c", 0.2428, 0.25, 0.0835], ["C", "4c", 0.0866, 0.25, 0.7407], ["O", "4c", 0.0971, 0.25, 0.5875], ["O", "8d", 0.0871, 0.0311, 0.8181]], "relaxed_in": "rVV10", "starting_structure": "a measured one from the Crystallography Open Database", "before_relaxation": {"space_group": "Pnma", "cell": {"a": 6.02, "b": 5.093, "c": 8.376}, "sites": [["Sr", "4c", 0.2417, 0.25, 0.0841], ["C", "4c", 0.08, 0.25, 0.742], ["O", "4c", 0.095, 0.25, 0.587], ["O", "8d", 0.088, 0.031, 0.819]]}}, "measured": ["Measured at an unlisted temperature: a = 6.020 Å, b = 5.093 Å and c = 8.376 Å (Pannhorst and Löhn, Zeitschrift für Kristallographie 131, 455, 1970; COD 9008198). The relaxed volume is 1.9% larger. In the measured cell, the relaxed fractional coordinates put every atom within 0.05 Å of its measured place."], "notes_on_the_results": {"notes": ["Relaxed SrCO₃: space group Pnma, 20 atoms in the primitive cell, 13.09 Å³ per atom, 3.75 g/cm³", "Neighbours: Sr has 9 O at 2.58 to 2.75 Å. C has 3 O at 1.30 Å. O1 has 1 C at 1.30 Å and 3 Sr (1 at 2.58 and 2 at 2.75 Å). O2 has 1 C at 1.30 Å and 3 Sr (1 at 2.59, 1 at 2.66 and 1 at 2.68 Å). The shortest Sr–C distance is 3.05 Å.", "Formation energy: −2.422 eV per atom, from fcc Sr (space group Fm-3m), graphite (space group P6_3/mmc) and O₂ molecules.", "Magnetism: no moments survive from a start with parallel spins.", "Band gap (rVV10): 4.33 eV, indirect, from the zone-boundary point k = (0.5, 0, 0) to Γ. The least direct gap is 4.34 eV, at Γ. Here k is in the reciprocal axes of the conventional cell."]}, "run_times": {"this_calculation": ["VASP, rVV10 single point, 2 runs (20 atoms): 1.8 min (24 k-points, spin-polarised, light settings) and 4.9 min (90 k-points) on 32 vCPUs.", "The learned potential PET-OMat, finite-difference Hessian to precondition DFT's relaxation (20 atoms): 17 s on 4 vCPUs (Intel Xeon).", "VASP, rVV10 relaxation (20 atoms, 24 k-points, 3 steps): 2.3 min on 32 vCPUs (AMD EPYC).", "VASP, rVV10 single point with band energies (20 atoms, 36 k-points, bands at 86 k-points): 2.7 min on 32 vCPUs (AMD EPYC).", "Together these used 6.3 vCPU-hours."]}}